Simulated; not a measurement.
{"film": "amorphous InGaZnO₄ of low density (5.24 g/cm³)", "atoms_in_a_cell": {"In": 24, "Ga": 24, "Zn": 24, "O": 96}, "method": "Plane-wave PAW calculations in our DFT code, on periodic amorphous cells of about 72 metal atoms, which a learned potential quenched and r²SCAN relaxed. The other methods are single points there, and the nuclei are at rest. DD-PBE0 has 1/ε∞ of exact exchange, and HISS is a double range-separated hybrid. DD-RSH-CAM has Thomas and Fermi's range here, counting the d shells, which isn't fitted to ε(q) as the published method's is. In the gaps that share is 0.307 and that range 1.26 Å⁻¹, while for ε∞ DD-PBE0's share is 1.11 over r²SCAN's ε∞ of the cell. The structures are from the one k-point (¼, ¼, ¼), and the levels and masses from a 2×2×2 mesh that includes Γ. Permittivities are by perturbation theory, with the field on a shifted 2×2×2 mesh. The middle of the smooth cutoff is at 540 eV, or 510 in the hybrids and 570 in TASK, and the ageing's trials were at 330.", "film's_making": "The film is modelled by 8 cubic, periodic and stoichiometric cells of 168 atoms, with no surface and no hydrogen of their own. A learned potential cooled each from a melt, at 10 K/ps from 1,900 to 700 K, in a swollen box that it then released, which left it less dense, with wider voids. r²SCAN relaxed the cells to zero pressure, though a cube keeps a shear stress of about 1 GPa, and aged them: it put a vacancy (neutral, and +2) or a proton at each O, or a hydride beside each metal atom, relaxed, undid that and relaxed again, and kept any form that was over 0.04 eV lower with no O–O or metal–metal bond. A wider search can still find lower ones. A sputtered or ALD film isn't made so, and its structure may differ.", "definitions": "The gap is from the highest filled level to the lowest empty one. The former is a localised tail state, so it isn't a Tauc gap. An edge's zero is the electrostatic potential within 0.5 Å of the O nuclei, less the free atom's, as a mean. It depends on the PAW datasets, so only changes between films in one method mean anything. Those aren't band offsets, since the zero moves with O's neighbours, as a core level does. The mass is the mean of three at the conduction band's minimum, with no carriers. The ions' part is harmonic and at fixed strain, and one soft mode can raise it greatly, so a film's is its cells' median. A metal atom is bonded to each O within 2.65 Å for In, 2.4 for Ga and 2.5 for Zn. The number of atoms that a state is spread over is the inverse of the sum of their shares' squares. Bragg strength is the mean of the three largest |⟨exp(ik·r)⟩|², and crystal-like atoms are counted by Steinhardt's q₆, each for the more ordered of the cations and the anions. A cell that passed 0.35 or 25% was dropped.", "known_errors": "In one cell of InGaZnO₄, Γ alone gave gaps within 0.05 eV (1.1%) of this mesh's in r²SCAN, TASK, HSE06, PBE0, DD-RSH-CAM and G₀W₀, and finer meshes raised r²SCAN's ε∞ by 0.4%. G₀W₀'s gap there, at Γ, was 21% wider from HSE06 than from r²SCAN. Before any ageing, eight cells of InGaZnO₄ that were three times as large had mean gaps at Γ 11 ± 4% narrower in r²SCAN and 7 ± 2% in HSE06 than eight of this size (with standard errors). So the gap isn't converged in size, probably since a larger cell holds a deeper tail state. In r²SCAN those cells were 1.3 ± 0.8% denser, and their mean bonds 0.1 to 0.2% longer. For ten cells drawn at random across the films, r²SCAN in VASP (at 600 eV, with its own PAW datasets) gave gaps at Γ 1.2 to 2.7% narrower than our DFT code's, and pressures of 0.8 to 1.1 GPa, which our DFT code's stiffnesses turn into 0.8 to 1.2% more volume. With harder datasets, at 750 eV and Γ alone, one of them had −0.6 GPa.", "lab_check": "Against measured films, r²SCAN's densities of InGaZnO₄, In₂O₃ and Ga₂O₃ were 2.3% off and the peaks of six bond lengths 0.9% (root mean squares), within our bars of 5 and 2%. Ten measured gaps, of eight compositions from In:Ga:Zn 1:0:1 to Ga₂O₃, were compared with the nearest of ours. On average HSE06's were 21% too narrow, which misses our bar of 15%, r²SCAN's 56%, TASK's 25% and those of G₀W₀ on r²SCAN 6%, while HISS's were 8% too wide, DD-PBE0's 9% and DD-RSH-CAM's 34%. A measured gap is an extrapolated onset, which leaves out the tail states that set these. HSE06's changes with composition were off by 18% of the measured changes (0.14 eV), within our bar of 50%. With no bar set, for InGaZnO₄ and Ga₂O₃ the root of DD-PBE0's ε∞ was 3 to 5% under the refractive index at 620 to 980 nm, and that ε∞ with the ions' part was 1 and 10% over the static permittivity. The masses and edges weren't checked.", "cell": 2, "structure_in_r²SCAN": {"cube's_side_Å": 13.1051, "positions_Å": ["In 11.252 4.886 6.653", "In 8.549 2.520 7.247", "In 7.693 6.231 7.400", "In 10.742 7.010 9.974", "In 2.072 10.637 12.159", "In 12.312 9.383 11.864", "In 10.334 7.509 5.026", "In 2.495 0.926 11.982", "In 9.495 10.132 10.761", "In 6.506 12.994 2.182", "In 2.546 7.126 0.601", "In 4.657 2.356 4.922", "In 4.535 8.473 11.464", "In 12.167 12.308 4.141", "In 10.752 4.739 3.326", "In 12.216 9.302 7.951", "In 3.650 12.062 3.926", "In 1.552 0.784 1.821", "In 12.534 7.487 2.030", "In 7.148 0.326 5.300", "In 3.311 8.373 3.882", "In 1.529 8.068 10.096", "In 8.443 2.621 2.466", "In 0.037 5.359 11.703", "Ga 0.427 4.338 4.717", "Ga 8.902 10.733 4.695", "Ga 8.858 9.419 7.395", "Ga 2.823 0.892 7.930", "Ga 11.320 1.418 9.396", "Ga 7.017 12.452 11.867", "Ga 3.991 5.923 8.944", "Ga 5.085 2.750 10.248", "Ga 9.565 12.648 2.276", "Ga 2.414 3.994 6.857", "Ga 1.056 3.166 9.525", "Ga 8.315 1.798 10.378", "Ga 8.111 5.961 1.893", "Ga 1.744 1.331 5.178", "Ga 5.774 5.681 12.857", "Ga 12.847 12.604 7.158", "Ga 12.783 1.900 12.137", "Ga 0.546 4.397 1.619", "Ga 9.710 7.655 0.140", "Ga 7.679 7.336 10.689", "Ga 5.631 3.685 2.019", "Ga 6.228 0.397 8.602", "Ga 4.810 11.426 7.143", "Ga 4.680 11.067 0.569", "Zn 1.418 10.333 1.995", "Zn 3.243 5.376 3.461", "Zn 8.116 4.967 4.711", "Zn 10.020 12.530 6.902", "Zn 5.691 3.352 7.487", "Zn 6.662 10.429 9.782", "Zn 1.177 11.706 9.383", "Zn 4.796 5.926 5.968", "Zn 9.917 9.319 2.600", "Zn 11.739 2.076 2.371", "Zn 7.049 7.942 4.940", "Zn 5.025 1.815 0.134", "Zn 5.506 8.007 1.858", "Zn 7.029 4.639 9.957", "Zn 12.437 12.088 0.698", "Zn 10.514 2.042 5.049", "Zn 11.034 4.142 9.746", "Zn 4.183 11.829 10.170", "Zn 10.270 12.908 12.206", "Zn 5.892 10.411 4.044", "Zn 0.626 5.941 8.149", "Zn 5.657 8.380 8.189", "Zn 10.714 4.539 0.142", "Zn 7.566 10.130 0.543", "O 0.519 0.496 13.061", "O 2.539 10.237 3.612", "O 3.768 12.437 8.350", "O 5.714 12.634 0.057", "O 0.549 7.854 8.259", "O 7.399 4.192 8.067", "O 1.306 8.264 1.967", "O 7.642 10.715 11.690", "O 6.638 2.352 5.981", "O 9.216 3.454 4.272", "O 7.291 4.377 2.515", "O 9.194 8.071 11.503", "O 1.037 4.971 9.933", "O 0.268 10.475 0.232", "O 6.627 6.638 1.131", "O 10.497 2.999 6.809", "O 5.040 1.834 8.615", "O 10.938 0.789 3.545", "O 7.351 11.583 4.233", "O 10.965 5.346 11.296", "O 6.696 6.047 5.396", "O 1.904 3.167 5.190", "O 5.176 4.056 0.302", "O 3.527 7.519 9.759", "O 8.735 8.892 4.416", "O 6.897 2.872 10.800", "O 4.434 3.795 3.372", "O 1.323 5.453 0.288", "O 8.747 8.767 1.238", "O 10.158 11.196 3.365", "O 12.403 2.865 9.147", "O 9.062 0.836 5.993", "O 0.822 10.060 10.503", "O 11.306 0.054 8.219", "O 1.218 2.290 11.125", "O 11.159 9.061 9.825", "O 10.502 8.604 6.944", "O 2.346 2.721 8.278", "O 8.283 0.697 3.092", "O 3.346 6.642 4.977", "O 3.794 7.010 2.276", "O 9.155 6.220 3.387", "O 11.384 8.437 3.432", "O 4.908 4.503 9.720", "O 4.378 1.637 11.428", "O 2.364 12.327 10.848", "O 0.431 2.575 1.907", "O 1.301 5.071 3.225", "O 10.250 3.258 1.645", "O 8.123 11.864 1.282", "O 9.351 5.900 0.533", "O 11.758 5.902 4.847", "O 0.283 10.935 7.843", "O 9.373 5.914 6.185", "O 8.442 10.093 9.040", "O 12.921 7.385 11.144", "O 11.525 5.675 8.557", "O 1.101 0.274 8.303", "O 11.448 8.172 0.334", "O 12.038 5.442 1.748", "O 11.517 0.950 11.190", "O 9.812 2.599 9.672", "O 11.582 11.686 5.981", "O 6.120 12.430 10.148", "O 2.400 8.511 12.126", "O 0.254 0.417 5.553", "O 4.354 6.760 12.576", "O 4.497 10.897 5.449", "O 6.369 1.978 1.575", "O 12.079 3.299 4.192", "O 5.579 8.568 3.796", "O 7.391 8.349 6.952", "O 3.232 1.305 0.757", "O 8.635 6.634 9.276", "O 5.388 0.573 4.065", "O 2.494 0.631 3.641", "O 2.868 11.306 0.853", "O 3.314 1.040 6.144", "O 6.250 12.582 7.041", "O 5.089 11.452 2.472", "O 2.633 5.568 7.792", "O 6.980 5.830 11.457", "O 12.390 3.593 12.727", "O 5.196 10.169 8.431", "O 5.667 9.465 0.572", "O 4.283 10.544 11.625", "O 10.802 13.098 0.962", "O 7.909 1.105 8.703", "O 8.900 11.009 6.482", "O 4.286 3.977 6.312", "O 8.483 0.462 11.639", "O 10.872 11.025 11.930", "O 0.317 12.127 2.498", "O 0.413 4.686 6.585", "O 5.425 6.528 7.829", "O 6.298 8.447 10.257"], "greatest_shear_stress_from_being_held_cubic_GPa": 1.0}, "network_in_r²SCAN": {"percent_of_atoms_by_their_number_of_bonds": {"In": {"4": 12, "5": 54, "6": 29, "7": 4}, "Ga": {"4": 79, "5": 21}, "Zn": {"4": 71, "5": 29}, "O": {"3": 56, "4": 44}}, "bonds'_quartiles_Å": {"In–O": [2.097, 2.153, 2.207], "Ga–O": [1.836, 1.86, 1.898], "Zn–O": [1.954, 2.0, 2.07]}, "percent_of_linked_polyhedra_that_share": {"a corner": 80, "an edge": 20, "a face": 0}, "radius_of_a_cell's_widest_void_to_the_nuclei_Å": 3.0, "Bragg_strength": 0.18, "percent_of_crystal-like_atoms": 0, "mean_Bader_charges_e": {"In": 1.93, "Ga": 1.94, "Zn": 1.32, "O": -1.3}}, "edge_states_in_HSE06": {"highest_filled": {"atoms_that_it_is_spread_over": 9, "percent_on": {"In": 3, "Ga": 1, "Zn": 14, "O": 82}}, "lowest_empty": {"atoms_that_it_is_spread_over": 147, "percent_on": {"In": 23, "Ga": 11, "Zn": 14, "O": 52}}}, "warnings_on_these_values": ["permittivities: soft_polar_mode"], "values": {"gap, in eV": {"r²SCAN": 1.27, "TASK": 2.25, "HSE06": 2.42, "HISS": 3.29, "DD-PBE0": 3.67, "DD-RSH-CAM": 4.49, "G₀W₀ on r²SCAN": 2.98}, "valence edge against a reference at the O atoms, in eV": {"r²SCAN": -9.97, "TASK": -10.45, "HSE06": -10.83, "HISS": -11.81, "DD-PBE0": -11.65, "DD-RSH-CAM": -12.51}, "conduction edge against a reference at the O atoms, in eV": {"r²SCAN": -8.7, "TASK": -8.21, "HSE06": -8.41, "HISS": -8.52, "DD-PBE0": -7.99, "DD-RSH-CAM": -8.01}, "electron's effective mass, in m₀": {"r²SCAN": 0.258, "TASK": 0.314, "HSE06": 0.28}, "optical permittivity ε∞": {"r²SCAN": 3.85, "DD-PBE0": 3.44}, "ions' part of the static permittivity": {"r²SCAN": 8.1}, "density, in g/cm³": {"r²SCAN": 5.56}, "mean In–O bond, in Å": {"r²SCAN": 2.166}, "mean Ga–O bond, in Å": {"r²SCAN": 1.879}, "mean Zn–O bond, in Å": {"r²SCAN": 2.021}, "mean number of bonds of In": {"r²SCAN": 5.25}, "mean number of bonds of Ga": {"r²SCAN": 4.21}, "mean number of bonds of Zn": {"r²SCAN": 4.29}, "mean number of bonds of O": {"r²SCAN": 3.44}}, "ageing_in_r²SCAN": {"trials": 1042, "of_which_lowered_the_cell": 17, "lower_forms_taken": 13, "each_cell's_fall_in_energy_eV": [3.36], "like_trials_afterwards_at_random_sites": 24, "falls_of_over_0.04_eV_in_those": []}, "note_on_the_runs": "A run of the ageing, or of its test, holds dozens to hundreds of relaxations, of which only the longest gives the steps and atoms below. A figure in a warning there is one run's.", "run_times": ["anneals by molecular dynamics, and relaxations with a learned potential, and not DFT, 7 runs (168 atoms): 190 to 1,215 s each on one shared H100.", "r²SCAN relaxation of the atoms and the volume, in our DFT code, 4 runs (168 atoms): 9 to 14 s each on one H200.", "r²SCAN relaxations that age the cell, in our DFT code, 4 runs (167 to 169 atoms): 324 to 1,221 s each on one H200.", "permittivities by perturbation theory, in r²SCAN and then DD-PBE0, in our DFT code (168 atoms): 179 s on one H200.", "single points in r²SCAN, TASK, HSE06, HISS, DD-PBE0, DD-RSH-CAM, with the search for lower states, in our DFT code (168 atoms): 214 s on one H200.", "G₀W₀ on r²SCAN, in our DFT code (168 atoms): 47 s on one H200.", "effective masses by perturbation theory, in r²SCAN, TASK and HSE06, in our DFT code (168 atoms): 28 s on one H200.", "r²SCAN relaxations that test the cell's ageing, in our DFT code (167 atoms): 104 s on one H200."]}